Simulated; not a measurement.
{"series": "Ions by the loss of Cl from MCl(CO)4, in the gas", "what_changes": "the central atom, M", "about": "These values are gathered from the members' own records, and the series may have further members that aren't given here. A pair of members is compared in the methods that have both. The methods disagree on it if two put it in opposite orders, each by more than any stated margin, and it's otherwise too close to tell if one is within that margin. Signs are counted likewise. A percentage is null where the mean size is within the margin. Agreement between methods doesn't show that they're right.", "quantities": [{"quantity": "the threshold at 0 K of dissociative attachment, with the electron on what is lost, in eV", "methods_and_checks": ["A threshold is the least energy that an electron has to bring for the parts at rest, with no barrier or resonance calculated, and a negative one means that the step gives out energy. Single points in PySCF, in a triple-zeta basis with diffuse functions (quadruple zeta for CCSD(T)), on ωB97X-D3(BJ) structures, with a shared spin–orbit shift and, unless the value is vertical, zero-point energy. A member may never have been made. Each ion has the lowest form that any start reached. Other isomers weren't searched for, and may lie lower. Thresholds of attachment aren't checked against measurements."], "members": [{"member": "e⁻ + MoCl(CO)4 → Mo(CO)4 + Cl⁻", "ωB97M-V": -0.32, "PBE0-D3(BJ)": -0.46, "r²SCAN-D4": -0.47, "B2GP-PLYP-D3(BJ)": -0.54}, {"member": "e⁻ + MnCl(CO)4 → Mn(CO)4 + Cl⁻", "note": "The quartet of Mn(CO)4 lies too close to its doublet to be sure of its spin. In the reference determinant of B2GP-PLYP-D3(BJ), Mn(CO)4 is a mixture of spins (⟨S²⟩ is 1.08, against 0.75 for a pure doublet), which makes B2GP-PLYP-D3(BJ) less sure.", "ωB97M-V": 0.45, "PBE0-D3(BJ)": 0.18, "r²SCAN-D4": 0.23, "B2GP-PLYP-D3(BJ)": 0.43}, {"member": "e⁻ + FeCl(CO)4 → Fe(CO)4 + Cl⁻", "note": "The methods disagree on the spin of Fe(CO)4: the singlet is lower in B2GP-PLYP-D3(BJ), by up to 1.11 eV. The relaxed Fe(CO)4 is taken as the triplet in every method. In the reference determinant of B2GP-PLYP-D3(BJ), Fe(CO)4 is a mixture of spins (⟨S²⟩ is 2.44, against 2.00 for a pure triplet), which makes B2GP-PLYP-D3(BJ) less sure.", "ωB97M-V": -0.35, "PBE0-D3(BJ)": -0.45, "r²SCAN-D4": -0.5, "B2GP-PLYP-D3(BJ)": -0.36}, {"member": "e⁻ + RuCl(CO)4 → Ru(CO)4 + Cl⁻", "ωB97M-V": -0.64, "PBE0-D3(BJ)": -0.68, "r²SCAN-D4": -0.68, "B2GP-PLYP-D3(BJ)": -0.91}], "agreement": {"margin": 0.05, "all methods": {"on_each_member's_sign": {"agree": 4, "disagree": 0}, "on_each_pair's_order": {"agree": 5, "disagree": 0, "too_close_to_tell": 1}}, "PBE0-D3(BJ) against ωB97M-V": {"on_each_member's_sign": {"agree": 4, "disagree": 0}, "on_each_pair's_order": {"agree": 5, "disagree": 0, "too_close_to_tell": 1}, "mean_difference": -0.138, "mean_absolute_difference_as_percent_of_the_mean_size": 31.3, "mean_absolute_difference_in_changes_between_members_as_percent_of_their_mean_size": 22.1}, "r²SCAN-D4 against ωB97M-V": {"on_each_member's_sign": {"agree": 4, "disagree": 0}, "on_each_pair's_order": {"agree": 5, "disagree": 0, "too_close_to_tell": 1}, "mean_difference": -0.14, "mean_absolute_difference_as_percent_of_the_mean_size": 31.8, "mean_absolute_difference_in_changes_between_members_as_percent_of_their_mean_size": 16.4}, "B2GP-PLYP-D3(BJ) against ωB97M-V": {"on_each_member's_sign": {"agree": 4, "disagree": 0}, "on_each_pair's_order": {"agree": 5, "disagree": 0, "too_close_to_tell": 1}, "mean_difference": -0.13, "mean_absolute_difference_as_percent_of_the_mean_size": 29.5, "mean_absolute_difference_in_changes_between_members_as_percent_of_their_mean_size": 29.7}}}, {"quantity": "the threshold at 0 K of dissociative ionisation, in eV", "methods_and_checks": ["A threshold is the least energy that an electron has to bring for the parts at rest, with no barrier or resonance calculated, and a negative one means that the step gives out energy. Single points in PySCF, in a triple-zeta basis with diffuse functions (quadruple zeta for CCSD(T)), on ωB97X-D3(BJ) structures, with a shared spin–orbit shift and, unless the value is vertical, zero-point energy. A member may never have been made. Each ion has the lowest form that any start reached. Other isomers weren't searched for, and may lie lower. The check that follows covers only the members that are marked as within it. On 16 measured thresholds of dissociative ionisation (of halomethanes, three hydrides and three carbonyls), ωB97M-V is off by a mean of 0.25 eV (2.1%), which passes the limit of 3% that was set beforehand, as do its trends."], "members": [{"member": "e⁻ + MnCl(CO)4 → Mn(CO)4⁺ + Cl + 2 e⁻", "note": "The methods disagree on the spin of Mn(CO)4⁺: the triplet is lower in r²SCAN-D4 and B2GP-PLYP-D3(BJ), by up to 0.14 eV. The relaxed Mn(CO)4⁺ is taken as the quintet in every method. The methods disagree on the spin of Mn(CO)4⁺: the singlet is lower in r²SCAN-D4, by up to 0.07 eV. The relaxed Mn(CO)4⁺ is taken as the quintet in every method.", "ωB97M-V": 10.5, "PBE0-D3(BJ)": 10.77, "r²SCAN-D4": 11.72, "B2GP-PLYP-D3(BJ)": 11.69}, {"member": "e⁻ + FeCl(CO)4 → Fe(CO)4⁺ + Cl + 2 e⁻", "note": "The methods disagree on the spin of Fe(CO)4⁺: the quartet is lower in ωB97M-V, by up to 0.05 eV. The relaxed Fe(CO)4⁺ is taken as the doublet in every method.", "ωB97M-V": 10.2, "PBE0-D3(BJ)": 10.36, "r²SCAN-D4": 10.81, "B2GP-PLYP-D3(BJ)": 10.7}, {"member": "e⁻ + RuCl(CO)4 → Ru(CO)4⁺ + Cl + 2 e⁻", "ωB97M-V": 10.08, "PBE0-D3(BJ)": 10.31, "r²SCAN-D4": 10.6, "B2GP-PLYP-D3(BJ)": 10.39}], "agreement": {"margin": 0.05, "all methods": {"on_each_member's_sign": {"agree": 3, "disagree": 0}, "on_each_pair's_order": {"agree": 2, "disagree": 0, "too_close_to_tell": 1}}, "PBE0-D3(BJ) against ωB97M-V": {"on_each_member's_sign": {"agree": 3, "disagree": 0}, "on_each_pair's_order": {"agree": 2, "disagree": 0, "too_close_to_tell": 1}, "mean_difference": 0.22, "mean_absolute_difference_as_percent_of_the_mean_size": 2.1, "mean_absolute_difference_in_changes_between_members_as_percent_of_their_mean_size": 26.2}, "r²SCAN-D4 against ωB97M-V": {"on_each_member's_sign": {"agree": 3, "disagree": 0}, "on_each_pair's_order": {"agree": 3, "disagree": 0}, "mean_difference": 0.783, "mean_absolute_difference_as_percent_of_the_mean_size": 7.6, "mean_absolute_difference_in_changes_between_members_as_percent_of_their_mean_size": 166.7}, "B2GP-PLYP-D3(BJ) against ωB97M-V": {"on_each_member's_sign": {"agree": 3, "disagree": 0}, "on_each_pair's_order": {"agree": 3, "disagree": 0}, "mean_difference": 0.667, "mean_absolute_difference_as_percent_of_the_mean_size": 6.5, "mean_absolute_difference_in_changes_between_members_as_percent_of_their_mean_size": 209.5}}}, {"quantity": "the threshold at 0 K of dissociative attachment, with the electron on what remains, in eV", "methods_and_checks": ["A threshold is the least energy that an electron has to bring for the parts at rest, with no barrier or resonance calculated, and a negative one means that the step gives out energy. Single points in PySCF, in a triple-zeta basis with diffuse functions (quadruple zeta for CCSD(T)), on ωB97X-D3(BJ) structures, with a shared spin–orbit shift and, unless the value is vertical, zero-point energy. A member may never have been made. Each ion has the lowest form that any start reached. Other isomers weren't searched for, and may lie lower. Thresholds of attachment aren't checked against measurements."], "members": [{"member": "e⁻ + MnCl(CO)4 → Mn(CO)4⁻ + Cl", "note": "ωB97M-V lies 0.54 eV outside the other functionals' range for this value, so the main value is unsure. In smaller compounds of transition metals where it did so, CCSD(T) usually lay towards the others. The double hybrid lies 0.90 eV outside the other functionals' range for this value. Either side may be wrong, as where one determinant describes a species badly.", "ωB97M-V": 2.08, "PBE0-D3(BJ)": 1.54, "r²SCAN-D4": 1.29, "B2GP-PLYP-D3(BJ)": 0.4}, {"member": "e⁻ + FeCl(CO)4 → Fe(CO)4⁻ + Cl", "note": "In the reference determinant of B2GP-PLYP-D3(BJ), Fe(CO)4⁻ is a mixture of spins (⟨S²⟩ is 1.73, against 0.75 for a pure doublet), which makes B2GP-PLYP-D3(BJ) less sure.", "ωB97M-V": 1.32, "PBE0-D3(BJ)": 0.89, "r²SCAN-D4": 0.49, "B2GP-PLYP-D3(BJ)": 1.07}, {"member": "e⁻ + RuCl(CO)4 → Ru(CO)4⁻ + Cl", "note": "ωB97M-V lies 0.34 eV outside the other functionals' range for this value, so the main value is unsure. In smaller compounds of transition metals where it did so, CCSD(T) usually lay towards the others.", "ωB97M-V": 1.25, "PBE0-D3(BJ)": 0.91, "r²SCAN-D4": 0.76, "B2GP-PLYP-D3(BJ)": 0.64}], "agreement": {"margin": 0.05, "all methods": {"on_each_member's_sign": {"agree": 3, "disagree": 0}, "on_each_pair's_order": {"agree": 0, "disagree": 3}}, "PBE0-D3(BJ) against ωB97M-V": {"on_each_member's_sign": {"agree": 3, "disagree": 0}, "on_each_pair's_order": {"agree": 2, "disagree": 0, "too_close_to_tell": 1}, "mean_difference": -0.437, "mean_absolute_difference_as_percent_of_the_mean_size": 28.2, "mean_absolute_difference_in_changes_between_members_as_percent_of_their_mean_size": 24.1}, "r²SCAN-D4 against ωB97M-V": {"on_each_member's_sign": {"agree": 3, "disagree": 0}, "on_each_pair's_order": {"agree": 2, "disagree": 1}, "mean_difference": -0.703, "mean_absolute_difference_as_percent_of_the_mean_size": 45.4, "mean_absolute_difference_in_changes_between_members_as_percent_of_their_mean_size": 41.0}, "B2GP-PLYP-D3(BJ) against ωB97M-V": {"on_each_member's_sign": {"agree": 3, "disagree": 0}, "on_each_pair's_order": {"agree": 1, "disagree": 2}, "mean_difference": -0.847, "mean_absolute_difference_as_percent_of_the_mean_size": 54.6, "mean_absolute_difference_in_changes_between_members_as_percent_of_their_mean_size": 172.3}}}]}